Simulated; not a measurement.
{"formula": "CoF2", "space_group": "P4_2/mnm", "property": "the elastic constants, and the bulk, shear and Young's moduli", "method": {"name": "small strains, starting from the crystal as relaxed in PBE+D3", "program": "our DFT code", "run_in": "PBE+D3", "as_run": ["Our DFT code strained the relaxed crystal, in PBE+D3."], "in_general": "The cell is strained slightly along each independent direction, its atoms are relaxed, and the elastic constants are read from the stresses, in the ground state's own method and magnetic order. The moduli are Hill's means for a dense polycrystal at 0 K. They say how a perfect crystal gives at first, and nothing of when it yields or breaks. Our DFT code, VASP or ABINIT gives the forces and stresses, and our own scripts fit the constants to them. Outside our DFT code they also relax the atoms, and they correct VASP's stress for its cutoff."}, "notes": ["Our DFT code strained the relaxed crystal, in PBE+D3."], "caution": "Some of these results are doubtful; see the notes after them.", "structure": {"cell": {"a": 4.701, "c": 3.205}, "sites": [["Co", "2a", 0, 0, 0], ["F", "4f", 0.303, 0.303, 0]], "relaxed_in": "PBE+D3", "starting_structure": "a measured one from the Crystallography Open Database"}, "values": {"bulk_modulus_in_GPa": 107, "shear_modulus_in_GPa": 32, "Young's_modulus_in_GPa": 88}, "notes_on_the_results": {"notes": ["Elastic constants in GPa (atoms relaxed under strains of about 1%, x along a and y in the plane of a and b): C₁₁ = 119, C₁₂ = 101, C₁₃ = 86.6, C₃₃ = 187, C₄₄ = 33.8, C₆₆ = 82.3.", "A polycrystal, by Hill's mean: bulk modulus 107 GPa, shear modulus 32.2 GPa, Young's modulus 87.8 GPa, Poisson's ratio 0.36. The crystal is so anisotropic that the mean is only a rough guide, since Reuss's and Voigt's bounds put the shear modulus between 24.4 and 40.1 GPa."], "on_the_method": {"caveats": ["D3's coefficients change steeply with this crystal's size, which may have given it a false cell, energy, modulus or magnetic order."]}}, "run_times": {"this_calculation": ["Our DFT code, PBE+D3 relaxation in a fixed cell for the elastic constants, 5 runs (6 atoms, 700 k-points, spin-polarised): from 6 s (1 step) to 2.0 min (5 steps) on 16 vCPUs, summing to 3.6 min."]}}